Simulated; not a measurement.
{"formula": "BaCaMn2Cl8", "space_group": "P-3", "property": "magnetic ground state among collinear orders", "method": {"name": "r²SCAN+U+rVV10 (U = 1.7 eV on Mn)", "program": "dft", "known_error": "On oxides and halides with a U in our tests, it told rightly whether a magnet has a net moment or is an antiferromagnet in 158 of 184, missed measured ordered moments by 0.3 μB on average, and gave an order to 10 of 11 that really have none. Its competing phases and elements may have used any of our builds. Put on one zero, their energies agreed within 0.13 meV per atom in nine of ten, but about one magnetic run in fifty ended in another state."}, "notes": ["The moments are spins alone, and a site's is that within a sphere whose radius is about 0.4 of its atom's shortest bond.", "A label such as Cl1 counts that element's sites, in the structure's order.", "In our tests on five chlorides and bromides, the gap in r²SCAN with a U was up to 1.5 eV too narrow."], "caution": "Some of these results are doubtful; see the notes after them.", "values": {"magnetic_order": "antiferromagnetic", "kind_of_order_is_decided_in_this_method": false, "net_moment_μB_per_formula_unit": 0.0, "site_moments_μB": {"Mn": [4.3, -4.3], "Cl1": [0.05, -0.05], "Cl2": [0.03, -0.03]}, "list_of_orders": [{"order": "the ground state's order (spins opposed in all of the Mn–Mn pairs at 5.81 Å and none at 5.96 Å)", "energy_meV_per_magnetic_atom": -0.5}, {"order": "spins opposed in all of the Mn–Mn pairs at 5.81 Å and all at 5.96 Å", "energy_meV_per_magnetic_atom": -0.2}, {"order": "spins opposed in 2/3 of the Mn–Mn pairs at 5.81 Å and 1/3 at 5.96 Å", "energy_meV_per_magnetic_atom": -0.2}, {"order": "spins opposed in 1/3 of the Mn–Mn pairs at 5.81 Å and 1/3 at 5.96 Å", "energy_meV_per_magnetic_atom": -0.1}, {"order": "parallel spins", "energy_meV_per_magnetic_atom": 0}]}, "structure": {"cell": {"a": 6.378, "c": 9.174}, "sites": [["Ba", "1a", 0, 0, 0], ["Ca", "1b", 0, 0, 0.5], ["Mn", "2d", "1/3", "2/3", 0.2551], ["Cl", "2d", "1/3", "2/3", 1], ["Cl", "6g", 0.0267, 0.3303, 0.6926]], "relaxed_in": "r²SCAN+U+rVV10 (U = 1.7 eV on Mn)", "starting_structure": "a calculated one from the Alexandria database"}, "ground_state": {"method": "r²SCAN+U+rVV10", "program": "dft", "energy_above_hull_meV_per_atom": 114}, "notes_on_the_results": {"notes": ["By their coarse meshes of k-points, the list's energies can be several meV off.", "The lowest orders that were compared lie within 1 meV per magnetic atom of each other, so in this method the crystal would order only below about 10 K, if at all, unless other pairs of spins couple more strongly.", "The magnetic order is undecided, since the lowest states are too close to rank with confidence. One of them has a net moment of 10.0 μB per formula unit, and the values are for another. Spins are opposed in all of the Mn–Mn pairs at 5.81 Å and in none at 5.96 Å. The spins form (001) layers 4.5 to 4.7 Å apart, two up and two down.", "This is the lowest state found from eight collinear starts. The list's distances and energies, per Mn, are from rougher runs with fewer k-points, on the structure relaxed from parallel spins. With the full k-points, and relaxed only where that promised a gain, this state lies 0.5 meV per Mn below parallel spins. Relaxing this order promised next to no gain, so its structure is the one to which the parallel start relaxed. The gap depends on the order: in r²SCAN+U+rVV10 and on the same k-points, another state, with a net moment of 10.0 μB per formula unit, has a gap that is 0.11 eV narrower. In the rougher runs, an opposed order at −0.2 meV per Mn has a gap in r²SCAN+U+rVV10 that is 0.27 eV wider than parallel spins'. The list leaves out further states, from −0.1 up."]}}